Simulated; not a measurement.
{"property": "migration barrier of a dopant or an impurity", "host": "SiO2", "host_structure": "α-quartz", "guest": "B", "defect": "interstitial B", "charge": -1, "unpaired_electrons": 0, "choice_of_charge": "A rough first look in r²SCAN tried the charges +3, +1 and −1. This one was taken as the lowest of those over part of the gap. It needn't be the stable one at a given Fermi level.", "definition": "The highest point of the lowest path that was found on which the guest can travel without end in at least one direction, counted from the defect's lowest form (a form is a relaxed local minimum), at a fixed charge and spin. As for diffusion in equilibrium, the path needn't pass through that form, though a guest that starts there has to get out of it first. The guest may take a host atom's site while that atom stays beside it (within 3.3 Å for the lowest form, unless the path has a lower one, and about 4.7 Å on the way, or 0.3 Å more in the larger cell). It leaves out the energy to form the defect, and any trapping at others.", "method": "Plane-wave PAW DFT in our DFT code, on the host's r²SCAN lattice, with the supercell fixed and all atoms free. Forms were relaxed from many starts and joined by climbing-image elastic bands, in r²SCAN at 420 eV, in 72 sites with one mean-value k-point. The search then went on from its low forms and hops in 243 sites with the Γ point. In all it took 229 relaxations and 207 bands in r²SCAN. r²SCAN's barrier is from single points on the deciding structures, at 520 eV with one mean-value k-point. HSE06's adds to each of those the change from r²SCAN to HSE06 in the 72-site cell, where both relaxed the forms and the bands. HSE06 had no search of its own. The barrier has no spin polarisation. Single points at 420 eV, with the searches' k-points, then tested the lowest form and the highest saddle against r²SCAN's triplet and, if that lay under 2.5 eV above, against a start with opposite spins. Warnings about magnetism can come from those. A charged cell has a uniform background, and no correction, which would nearly cancel in a barrier. There is no zero-point, thermal, spin–orbit or added dispersion term.", "known_errors": "Against measured barriers of interstitials, r²SCAN missed 13 in covalent semiconductors, mostly silicon, by 0.11 eV on average (at worst 0.75 too low); 5 of H, Li and He in TiO₂, SnO₂ and In₂O₃ by 0.42 eV on average (at worst 1.15 too low); and 10 loosely measured ones, most in nitrides, by 0.43 eV on average (at worst 1.15 too low). HSE06 did about as well. None was of a halogen or in HfO₂, ZrO₂ or Al₂O₃, and a measured barrier can include trapping or be along a harder direction. The search can miss a lower form or path. A second one, with other random starts and twice the effort, moved 3 of 97 barriers by over 0.1 eV. VASP, on the same structures, came within 0.02 eV of 18 r²SCAN barriers of closed-shell defects in hosts with a gap, on average, and 0.11 at worst.", "doubts": ["Some of these results are doubtful; see the notes after them."], "migration_barrier_eV": {"r2SCAN": 2.51, "HSE06": 2.53}, "r2SCAN_barrier_is_for_travel": "in all three dimensions", "directions": {"about": "These are r²SCAN's as relaxed, and those by extent count from form A. Directions and planes are in the conventional cell, and stand for their equivalents, which together may span more dimensions than one path does. All but the lowest had a lighter search, and so are upper bounds.", "r2SCAN_barriers_by_extent_of_travel_eV": {"in all three dimensions": 2.51}}, "path": {"about": "Structures and energies here are r²SCAN's as relaxed, before the final single points, and energies count from form A. A letter stands for all of a form's copies by symmetry, and a hop may be taken either way. Up to five of the lowest forms are listed, with those on the path. Other atoms than those named may lie well off their sites.", "forms": {"A": {"r2SCAN_energy_eV": 0.0, "is": "B 0.4 Å from a site of O, with a displaced O atom 1.3 Å from it. Nearest to the guest are 1 O at 1.31 Å and 2 Si at 1.96 to 1.98 Å."}, "B": {"r2SCAN_energy_eV": 0.15, "is": "B 0.5 Å from a site of O, with a displaced O atom 1.3 Å from it. Nearest to the guest are 1 O at 1.33 Å and 2 Si at 1.94 to 1.98 Å."}, "C": {"r2SCAN_energy_eV": 0.3, "is": "B 0.7 Å from a site of O, with a displaced O atom 1.3 Å from it. Nearest to the guest are 1 O at 1.32 Å and 2 Si at 1.99 to 2.00 Å."}, "D": {"r2SCAN_energy_eV": 0.34, "is": "B 0.7 Å from a site of O, with a displaced O atom 1.3 Å from it. Nearest to the guest are 1 O at 1.32 Å and 2 Si at 2.00 Å."}, "E": {"r2SCAN_energy_eV": 0.43, "is": "B 0.6 Å from a site of O, with a displaced O atom 1.3 Å from it. Nearest to the guest are 1 O at 1.33 Å and 2 Si at 1.93 to 1.95 Å."}, "F": {"r2SCAN_energy_eV": 1.25, "is": "B between the sites, with a displaced O atom 1.4 Å from it. Nearest to the guest are 1 O at 1.36 Å and 1 Si at 2.05 Å."}, "G": {"r2SCAN_energy_eV": 1.48, "is": "B between the sites. Nearest to the guest are 1 O at 1.35 Å and 1 Si at 1.92 Å."}, "H": {"r2SCAN_energy_eV": 1.81, "is": "B between the sites. Nearest to the guest are 2 O at 1.46 to 1.48 Å and 2 Si at 2.00 to 2.04 Å."}, "I": {"r2SCAN_energy_eV": 1.97, "is": "B between the sites. Nearest to the guest are 1 O at 1.35 Å and 2 Si at 1.92 to 2.04 Å."}}, "hops": [{"hop": 1, "between": ["F", "A"], "largest_moves": "O by 1.4 Å and B by 0.7 Å", "r2SCAN_energies_along_it_eV": [1.25, 1.36, 2.0, 2.4, 1.91, 1.17, 0.74, 0.34, 0.03, 0.0]}, {"hop": 2, "between": ["F", "G"], "largest_moves": "B by 1.0 Å, O by 0.9 Å and O by 0.9 Å", "r2SCAN_energies_along_it_eV": [1.25, 1.38, 1.9, 1.59, 1.48]}, {"hop": 3, "between": ["H", "G"], "largest_moves": "O by 1.7 Å and B by 0.6 Å", "r2SCAN_energies_along_it_eV": [1.81, 1.87, 2.07, 2.46, 1.96, 1.57, 1.48]}, {"hop": 4, "between": ["I", "H"], "largest_moves": "B by 1.0 Å", "r2SCAN_energies_along_it_eV": [1.97, 2.09, 2.45, 2.0, 1.81]}, {"hop": 5, "between": ["A", "I"], "largest_moves": "O by 1.8 Å and B by 1.3 Å", "r2SCAN_energies_along_it_eV": [0.0, 0.02, 0.06, 0.39, 0.65, 1.21, 1.93, 2.51, 2.19, 2.02, 1.97], "is_the_highest": true}], "a_sequence_of_hops_that_repeats": [1, 2, 3, 4, 5], "at_the_highest_saddle": "Nearest to the guest are 1 O at 1.41 Å and 1 Si at 1.93 Å."}, "r2SCAN_as_relaxed_by_sites_in_the_supercell_eV": {"72": 2.87, "243": 2.51, "72, for the larger cell's form and saddle": 2.49}, "structures": {"about": "The cells are the host's r²SCAN ones. The atoms are those within 4.5 Å of the guest, in Å from it, as r²SCAN relaxed them. The saddle needn't lie beside the lowest form.", "space_group": "P3_221 (154)", "conventional_cell_ang": [[4.921, 0.0, 0.0], [-2.46, 4.262, 0.0], [0.0, 0.0, 5.416]], "supercell_ang": [[-7.381, 12.785, 0.0], [-7.381, -12.785, 0.0], [0.0, 8.523, 16.249]], "lowest_form": ["B 0.00 0.00 0.00", "O 0.41 0.79 -0.97", "Si -1.85 -0.52 -0.39", "Si 1.06 -0.77 1.48", "O -2.62 0.80 -0.97", "O -1.80 -1.65 -1.59", "O 2.59 -1.05 0.98", "O 1.05 0.24 2.78", "Si 1.71 1.47 -1.98", "O 0.41 -2.16 2.06", "O -2.73 -1.13 0.84", "O 2.86 0.90 -0.92", "O -0.22 3.27 0.71", "O 1.07 0.55 -3.19", "Si 3.39 -0.48 -0.32", "O 0.19 -3.31 -0.97", "Si -0.72 -2.69 -2.17", "O 1.07 2.97 -1.66", "O -2.17 2.10 2.03", "O 0.28 -2.02 -3.24", "Si 0.83 3.88 -0.37", "O 3.34 -1.59 -1.50", "O 2.75 2.13 2.11", "Si 1.89 1.49 3.32", "Si -1.67 3.49 1.37", "Si 0.85 -0.75 -4.06", "Si -0.56 -2.72 3.22", "Si -3.30 1.54 -2.21", "O -1.50 -1.58 3.85", "O -2.21 2.13 -3.25", "Si -4.17 -0.79 1.46"], "highest_saddle": ["B 0.00 0.00 0.00", "O -0.93 -0.07 1.06", "Si 0.93 -1.68 -0.23", "Si -0.41 1.12 2.01", "Si 2.11 0.42 -1.65", "O 2.03 -1.20 -1.35", "O -1.36 0.30 -2.48", "O 1.76 -2.06 1.15", "O 1.15 1.15 2.47", "O 2.50 1.51 -0.50", "O -0.88 2.54 1.40", "O 0.13 -3.03 -0.66", "O -2.63 1.74 -0.57", "O 1.17 1.01 -2.87", "Si -2.75 0.64 -1.74", "Si -1.71 2.92 0.06", "O -3.29 -0.75 -1.12", "Si -0.26 0.81 -3.54", "O -1.21 0.78 3.40", "O -0.76 3.48 -1.12", "O -3.24 -2.08 1.17", "O -1.23 -3.20 2.44", "Si 2.16 0.62 3.60", "Si 3.29 2.77 0.04", "O 3.58 0.36 -2.45", "Si -0.18 -3.96 -1.91", "Si -4.18 -1.41 0.04", "Si 2.24 -3.44 1.82"]}, "notes_on_the_results": {"doubts": ["The r²SCAN search in the smaller supercell gave a path whose top lies 0.4 eV above this path's highest saddle in that same cell. The larger one's search is lighter, so a still lower path is likelier than usual."]}, "warnings_in_any_run_including_those_set_aside": {"cutoff_below_recommended": "The cutoff of 420 eV is below the recommended 500 eV.", "neb_end_point": "The last end point is at least 1.155 eV higher than another geometry on the same side of the energy maximum, so the barrier from this end point is underestimated.", "lost_moment": "An atom or the cell lost its initial magnetic moment."}, "run_times": ["a first look at one charge, with several r²SCAN relaxations side by side, in our DFT code (73 atoms): 179 s on 16 vCPUs (AMD EPYC).", "a stretch of the search, which is many r²SCAN relaxations and elastic bands, in our DFT code, 7 runs (73 to 244 atoms): 624 to 6,701 s each on 16 vCPUs (AMD EPYC).", "r²SCAN single point, in our DFT code, 2 runs (73 atoms): 11 to 12 s each on 16 vCPUs (AMD EPYC).", "r²SCAN single point, at the higher cutoff and on the finer mesh, in our DFT code, 6 runs (244 atoms): 36 to 61 s each on 16 vCPUs (AMD EPYC).", "relaxations in r²SCAN and then in HSE06, in our DFT code, 2 runs (73 atoms): 57 to 62 s each on 16 vCPUs (AMD EPYC).", "elastic bands in r²SCAN and then in HSE06, with their ends' relaxations, in our DFT code, 4 runs (73 atoms): 182 to 397 s each on 16 vCPUs (AMD EPYC).", "HSE06 single point, in our DFT code (73 atoms): 29 s on 16 vCPUs (AMD EPYC).", "r²SCAN single points that test a closed shell against spin-polarised states, in our DFT code (244 atoms): 178 s on 16 vCPUs (AMD EPYC).", "r²SCAN and HSE06 single points that test a closed shell against spin-polarised states, in our DFT code, 2 runs (73 atoms): 214 to 221 s each on 16 vCPUs (AMD EPYC)."]}